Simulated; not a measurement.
{"formula": "AgCrNpO6", "space_group": "P-31c", "property": "magnetic ordering temperature, exchange couplings and magnons", "method": {"name": "r²SCAN linear response, with a classical Monte Carlo", "program": "The DFT code and UppASD 6.0.2", "known_error": "For each of ten metals of 3d elements in our tests, it gave too high an ordering temperature, by a factor of up to two, and for SrFeO₃ by four."}, "notes": ["The spins are turned slightly, with all the electrons free to relax, and the energy is mapped on E = −Σ J e·e over pairs of unit vectors, so a positive J favours parallel spins.", "The response is on a k-mesh of 600 points, with 192 empty bands and a smearing of 0.1 eV.", "The response leaves out the U with which the crystal was relaxed.", "The Curie–Weiss temperature is much rougher than an ordering temperature, and can have the wrong sign where couplings compete.", "The remaining notes are on the crystal's structure and ground state.", "The ground state's moments on neptunium are the spins alone, without the orbital moments that spin–orbit coupling brings. The real moments on neptunium, and their order, may be quite different, or they may vanish.", "r²SCAN+U can choose the wrong magnetic order, or give one to a crystal that really has none."], "caution": "Some of these results are doubtful; see the notes after them.", "structure": {"cell": {"a": 5.271, "c": 9.28}, "sites": [["Ag", "2b", 0, 0, 0], ["Cr", "2c", "1/3", "2/3", 0.25], ["Np", "2d", "2/3", "1/3", 0.25], ["O", "12i", 0.0207, 0.3737, 0.1375]], "relaxed_in": "r²SCAN+U (U = 1 eV on Cr and 1 eV on Np)", "starting_structure": "a calculated one from the Alexandria database"}, "values": {"curie_temperature_K": null}, "ground_state": {"method": "r²SCAN+U", "program": "dft", "energy_above_hull_meV_per_atom": 112, "magnetic_order": "ferrimagnetic"}, "notes_on_the_results": {"notes": ["Because of the f moments of Np, none of the figures below is given as a value.", "An oxide or a halide without a gap is often a false metal, whose couplings can be far from the real crystal's.", "In this calculation it is a metal. Its spins are Cr 2.00 μB, with what they induce around them. The moments on Ag (0.35 μB), Np (1.11 μB) and O (0.15 μB) count as induced, and not as spins. Spin–orbit coupling is left out, and the functional describes the f moments of Np badly, so what follows may be far from the truth.", "The chief couplings in meV, each with the first atom's number of such neighbours: Cr–Cr +16.2 (6 at 5.27 Å), +4.3 (6 at 5.55 Å), +2.2 (6 at 7.65 Å).", "All of one atom's couplings add up to: Cr +142 meV. The model fades them out between 7 and 14 Å, and each sum is of the faded ones, though the chief couplings are given whole.", "In the model this order is stable against every small turn, so no spiral, canting or other order lies lower.", "In a classical Monte Carlo (UppASD) it orders at 439 K, against 550 K in mean field. The Curie–Weiss temperature is +550 K.", "Magnons, by UppASD's linear spin-wave theory without anisotropy: their band is 189 meV wide, and the stiffness D of ħω = Dq² is 756 meV Å², the geometric mean of three principal values that run from 470 to 960. That is an exchange stiffness A of 5.4 pJ/m. The higher magnons would be broadened by the electrons' spin flips.", "The remaining notes are on the crystal's structure and ground state.", "The crystal comes out as a metal with its U, which suits insulators: a U favours moments, and an order of charges or orbitals that would open a gap can be missed."]}, "run_times": {"this_property": ["r²SCAN single point (18 atoms, 75 k-points, spin-polarised, light settings): 31 s on 4 vCPUs (Intel Xeon).", "r²SCAN single point with exchange couplings (18 atoms, 600 k-points, spin-polarised): 43 min on 32 vCPUs (Intel Xeon).", "UppASD, classical Heisenberg Monte Carlo temperature scan with the model's ground state and spin waves (2 spins and 98 couplings per cell, supercells of some thousands of spins): 20 s on 16 vCPUs (Intel Xeon).", "Together these used 23 vCPU-hours."]}}